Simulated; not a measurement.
{"formula": "KLiCdSe2", "space_group": "P3m1", "property": "effective masses", "method": {"name": "r²SCAN+rVV10 without spin–orbit coupling or phonons, as the bare bands' conductivity masses, averaged over each edge's carriers at 300 K", "program": "The DFT code and BoltzTraP2 26.3.1", "known_error": "In our tests against HSE06 with spin–orbit coupling, r²SCAN's mean masses were 8% off for the electrons of 12 semiconductors and 13% off for the holes of nine, which were mostly too light."}, "notes": ["A carrier's mass is the harmonic mean over directions.", "The distance to the next band is the least at one k-point, among the states within 0.1 eV of the edge.", "Spin–orbit coupling splits a degenerate valence top, and can make the holes' density-of-states mass lighter.", "The remaining notes are on the crystal's structure and ground state.", "The gap in r²SCAN+rVV10 is typically 20 to 30% too narrow, by our tests."], "structure": {"cell": {"a": 4.351, "c": 7.842}, "sites": [["K", "1a", 0, 0, 0], ["Li", "1b", "1/3", "2/3", 0.3405], ["Cd", "1c", "2/3", "1/3", 0.5937], ["Se", "1b", "1/3", "2/3", 0.7179], ["Se", "1c", "2/3", "1/3", 0.2623]], "relaxed_in": "r²SCAN+rVV10", "starting_structure": "a calculated one, made by putting other elements into a structure from the Materials Project or the Crystallography Open Database and relaxing it with the learned potential PET-OMat"}, "values": {"electron_mass_mₑ": 0.2, "electron_masses_by_direction_mₑ": {"in the ab plane": 0.17, "along c": 0.28}, "electron_density_of_states_mass_mₑ": 0.2, "effective_density_of_conduction_states_at_300_K_per_cm3": 2.2e+18, "conduction_bottom_at": "Γ", "distance_to_the_next_conduction_band_eV": 2.68, "hole_mass_mₑ": 1.3, "hole_masses_by_direction_mₑ": {"in the ab plane": 0.97, "along c": 3.5}, "hole_density_of_states_mass_mₑ": 2.4, "effective_density_of_valence_states_at_300_K_per_cm3": 9.1e+19, "valence_top_at": "Γ", "distance_to_the_next_valence_band_eV": 0.0}, "ground_state": {"method": "r²SCAN+rVV10", "program": "dft", "energy_above_hull_meV_per_atom": 0, "magnetic_order": "none"}, "notes_on_the_results": {"notes": ["Two bands meet at the valence top, to within 5 meV."]}, "run_times": {"this_property": ["r²SCAN+rVV10 single point with band energies, 4 runs (5 atoms, 81 k-points): from 10 s (bands at 54 k-points) to 18 s (bands at 176 k-points) on 4 vCPUs (Intel Xeon), summing to 56 s.", "r²SCAN+rVV10 single point with band energies, 2 runs (5 atoms, 81 k-points, bands at 320 k-points): 10 to 12 s each on 16 vCPUs (Intel Xeon).", "BoltzTraP2, band interpolation and Boltzmann transport (5 atoms, 4 bands, 453 irreducible k-points): 26 s on 4 vCPUs (AMD EPYC).", "Together these used 11 vCPU-minutes."]}}